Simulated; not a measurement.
{"formula": "Y2UPuO8", "space_group": "Pmmm", "property": "band gap", "method": {"name": "HSE06, without phonons or spin–orbit coupling", "program": "dft", "known_error": "We have no test on such magnets, and in our tests on four magnetic dioxides of actinides HSE06 missed the measured gap by 0.3 eV on average."}, "notes": ["The least direct gap is taken within one spin.", "HSE06 with spin–orbit coupling isn't set up here for magnets.", "Spin–orbit coupling, which is left out, splits a partly filled f shell, and may change this gap markedly.", "Coordinates of k are in the reciprocal axes of the conventional cell.", "The remaining notes are on the crystal's structure and ground state.", "A partly filled 5f shell has several states in r²SCAN, and a calculation can end in one that is up to 0.1 eV per atom above the lowest, with another gap and another ranking of the magnetic orders.", "r²SCAN puts the filled 5f levels of plutonium too high and the empty ones too low, so the real gap may be much wider than r²SCAN's, as it was by 1.5 to 2 eV in our tests of three dioxides.", "The ground state's two gaps alone don't show whether spin–orbit coupling has inverted the bands.", "r²SCAN can choose the wrong magnetic order, or give one to a crystal that really has none."], "caution": "The crystal's structure or ground state is in some doubt; see the notes after the results.", "values": {"band_gap_eV": 2.39, "gap_type": "indirect", "valence_top_at": "zone-boundary point k = (0, 0.5, 0)", "conduction_bottom_at": "zone-boundary point k = (0.5, 0, 0)", "least_direct_gap_eV": 2.66, "least_direct_gap_at": "zone-boundary point k = (0.5, 0, 0.5)", "band_gap_with_spin_orbit_eV": null}, "structure": {"cell": {"a": 3.784, "b": 5.337, "c": 7.503}, "sites": [["Y", "2q", 0, 0, 0.2513], ["U", "1f", 0.5, 0.5, 0], ["Pu", "1h", 0.5, 0.5, 0.5], ["O", "2m", 0, 0.2678, 0], ["O", "2n", 0, 0.2539, 0.5], ["O", "4v", 0.5, 0.2613, 0.2334]], "relaxed_in": "r²SCAN", "starting_structure": "a calculated one from the Alexandria database"}, "ground_state": {"method": "r²SCAN", "program": "dft", "energy_above_hull_meV_per_atom": 11, "band_gap_eV": 0.71, "band_gap_with_spin_orbit_eV": 0.3, "magnetic_order": "ferromagnetic", "kind_of_order_is_decided_in_this_method": false}, "notes_on_the_results": {"notes": ["Both edges belong to the majority spin.", "The remaining notes are on the crystal's structure and ground state.", "The crystal's relaxation began in space group P2/m with 12 atoms in the primitive cell, and ended within 0.03 Å of the higher symmetry of space group Pmmm.", "The ground state's moments on plutonium are the spins alone, without the orbital moments that spin–orbit coupling brings. The real moments on plutonium, and their order, may be quite different, or they may vanish.", "The magnetic order is undecided, since the lowest states are too close to rank with confidence.", "A run with spin–orbit coupling can settle in several states, so it was started both afresh and from the saved density of a run without the coupling. The start from the density gives the values with the coupling, since it ended 31 meV per Pu atom below the fresh start, which had no gap, or one under 0.05 eV. These starts can't rule out a still lower state. Each run that read the density was on the DFT code, and its time includes a repeat of the run that saved it."]}, "run_times": {"this_property": ["HSE06 single point, 2 runs (12 atoms, 64 k-points, spin-polarised): 52 s to 4.5 min each on 16 vCPUs (Intel Xeon).", "PBEsol+U single point, 2 runs (12 atoms, 16 k-points, spin-polarised): 15 to 23 s each on 4 vCPUs (Intel Xeon).", "PBEsol+U search for the lowest filling of the orbitals (12 atoms, 16 k-points, spin-polarised, light settings): 2.6 min on 4 vCPUs (Intel Xeon).", "Together these used 98 vCPU-minutes."]}}